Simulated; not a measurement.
{"formula": "Rb2CdCl4", "space_group": "I4/mmm", "property": "point defect", "of": {"defect": "interstitial Cl"}, "method": {"name": "HSE06 supercell at one k-point, with the atoms held where r²SCAN+rVV10 left them after a search in PBEsol, and corrected for its size", "program": "VASP 6.6.1, with our DFT code for the band gap and the permittivities, and pydefect 0.10.1 for the correction"}, "notes": ["Charges from +1 to −1 were calculated, in a supercell of 56 atoms whose images lie 10.3 Å apart. There, at one mean-value k-point, away from Γ, VASP relaxed nine defect structures with PBEsol, and then, with r²SCAN+rVV10, the best at each charge that the defect held. A relaxation stops, often at its first step in the second functional, once it is predicted to gain under 4 meV more in the first or 8 meV in the second, and that gain is counted. One that runs out of steps may have up to 50 meV left. The size correction (after Kumagai and Oba) uses a static permittivity of 5.1 to 11.2 by axis.", "Only its likeliest places were calculated, so a lower one may have been missed. Only the nearest neighbours are listed, so longer bonds may be left out.", "The remaining notes are on the crystal's structure and ground state.", "The gap of a halide in r²SCAN+rVV10 is typically 25 to 35% too narrow, by our tests."], "caution": "Some of these results are doubtful; see the notes after them.", "structure": {"cell": {"a": 5.17, "c": 16.116}, "sites": [["Rb", "4e", 0, 0, 0.3605], ["Cd", "2a", 0, 0, 0], ["Cl", "4c", 0, 0.5, 0], ["Cl", "4e", 0, 0, 0.1613]], "relaxed_in": "r²SCAN+rVV10", "starting_structure": "a calculated one from the Materials Project"}, "values": {"host_band_gap_eV": 4.58, "stable_charges": [1, -1], "further_charges_may_be_stable": true, "transition_levels": [{"charges": "+1/-1", "above_valence_band_eV": 1.45, "below_conduction_band_eV": 3.13}]}, "ground_state": {"method": "r²SCAN+rVV10", "program": "our DFT code", "energy_above_hull_meV_per_atom": 16, "magnetic_order": "none"}, "notes_on_the_results": {"notes": ["VASP then ran HSE06 on three of the defect's structures and on the perfect cell, with the atoms held. Those are the states that were stable in r²SCAN or might become so, and the hybrid hasn't tested any other charge. The valence-band top is the perfect cell's highest level, moved by r²SCAN's step from its k-point to the true top, and the gap of 4.6 eV is HSE06's by our DFT code.", "As the Fermi level rises through the gap, the defect's charge goes from +1 to −1. (+1/−1) lies 1.45 eV above the valence-band top and 3.13 eV below the conduction-band bottom. It takes more than one electron at once, but there the charge 0 lies 0.01 eV higher, so near that a negative U isn't shown.", "Counting from the valence-band top, the study from r²SCAN+rVV10's energies, in the same gap, has (+1/0) at 1.24 eV; (0/−1) at 1.49 eV.", "At a charge of −1, it has 4 Rb at 3.13 Å and 6 Cl at 3.58 to 3.77 Å. At a charge of +1, it has 2 Cl at 2.30 Å.", "HSE06 often makes so wide a gap too narrow, by a few tenths of an eV or, in the widest, by over 2 eV, so levels may lie further from one edge or both than is given, and one just inside the true gap may be missed.", "The remaining notes are on the crystal's structure and ground state.", "Learned potentials relaxed some other structures of this formula and put them higher, and DFT didn't calculate them, so one may still be lower."], "on_the_method": {"known_error": "This sort of defect wasn't checked systematically, but donors' levels deeper than 0.1 eV were 0.3 eV from measured ones on average, and anion vacancies' 0.5 eV."}}, "run_times": {"this_property": ["Our DFT code, r²SCAN single point, 2 runs (7 atoms): 6 s (75 k-points) and 11 s (200 k-points) on 4 vCPUs (AMD EPYC).", "Our DFT code, r²SCAN single point with band energies, 2 runs (7 atoms, 75 k-points): 8 s (bands at 14 k-points) and 11 s (bands at 50 k-points) on 4 vCPUs (AMD EPYC).", "Our DFT code, HSE06 single point with band energies (7 atoms, 32 k-points, bands at 2 k-points): 21 s on 16 vCPUs (AMD EPYC).", "Our DFT code, r²SCAN single point with band energies (7 atoms, 147 k-points, bands at 4 k-points): 11 s on 4 vCPUs (AMD EPYC).", "Our DFT code, r²SCAN DFPT Γ-point phonons, permittivity and Born charges with their ground state (7 atoms, 75 k-points, further k-points of its own for the field's response): 26 s on 16 vCPUs (AMD EPYC).", "pydefect, finite-size charge corrections, 11 runs: 2 to 3 s each on 4 vCPUs, summing to 27 s.", "Its runs, timed or not, include those on the perfect crystal, and the semilocal search for the defect's structures."]}}